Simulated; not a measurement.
{"formula": "Mg6SeS5", "space_group": "C2/m", "property": "doping limits", "method": {"name": "r²SCAN supercells of the charged native defects, at one k-point, corrected for their size, and set against HSE06's band edges", "program": "VASP 6.6.1, with our DFT code for the band edges and the permittivity, and pydefect 0.10.1 for the correction", "known_error": "Where two crystals' limits differed by 0.75 eV or more, the one with the lower value had reached the higher measured carrier density in 26 of 26 p-type pairs, mostly against three oxides, and 36 of 47 n-type ones, and in wide gaps the limits can be too hopeful by 0.7 eV or more."}, "notes": ["The limits are from vacancies of Mg, Se and S; interstitial Mg, Se and S; the antisites S on Mg, Se on Mg, Mg on S and Mg on Se. Net charges are in brackets, with any spin. With its electrons paired, each is taken at its usual charges, or, if it has none, at growing charges of both signs, up to one that is too great for it, and beyond 4 only as far as its ions' full charges lead. Unpaired electrons are tried where one of those states has a level for them. A listed state needn't be the defect's stable one anywhere in the gap, and at a high charge may include carriers that the host traps beside it. The supercell has 48 atoms, and its images lie 9.8 Å apart. There, at one mean-value k-point, away from Γ, VASP relaxed 105 defect structures with PBEsol, and then, with r²SCAN, each defect's best at each charge that it held. A relaxation stops, often at its first step in the second functional, once it is predicted to gain under 4 meV more in the first or 8 meV in the second, and that gain is counted. One that runs out of steps may have up to 50 meV left. The size correction (after Kumagai and Oba) uses a static permittivity of 15.3.", "A limit is the Fermi level at which the first of these native defects costs nothing, and says nothing of whether a dopant dissolves or is shallow.", "The remaining notes are on the crystal's structure and ground state.", "The gap in r²SCAN is typically 20 to 30% too narrow, by our tests."], "structure": {"cell": {"a": 6.43, "b": 11.138, "c": 6.428, "beta": 109.47}, "sites": [["Mg", "4i", 0.2568, 0, 0.7463], ["Mg", "8j", 0.245, 0.3293, 0.7475], ["Se", "2a", 0, 0, 0], ["S", "2d", 0, 0.5, 0.5], ["S", "4g", 0, 0.3336, 0], ["S", "4h", 0, 0.1667, 0.5]], "relaxed_in": "r²SCAN", "starting_structure": "a calculated one from the Alexandria database"}, "values": {"host_band_gap_eV": 3.54, "p_type_limit_above_valence_band_eV": 0.21, "n_type_limit_below_conduction_band_eV": 0.08, "growth_for_these_limits": "the best for each doping"}, "ground_state": {"method": "r²SCAN", "program": "our DFT code", "energy_above_hull_meV_per_atom": 9, "magnetic_order": "none"}, "notes_on_the_results": {"notes": ["Aligned by the mean electrostatic potential, HSE06's valence-band top lies 0.41 eV below r²SCAN's, and its conduction-band bottom 0.07 eV below r²SCAN's, whose gap is 3.20 eV with the supercell's settings. The chemical potentials are bounded by the crystal's competing phases, calculated in our DFT code with r²SCAN at 0 K. Any lower form of its own formula is ignored. These energies put the crystal 9 meV per atom above its competing phases of other formulas, which is within the functional's error, so it is taken as level with them, which narrows the chemical potentials' range or fixes them.", "p-type limit: 0.21 eV, counted from the valence-band top into the gap. With the Fermi level there, the S vacancy (2+) costs nothing. This is with chemical potentials, counted from the elements at 0 K, of −2.95 eV for Mg, 0.00 eV for Se and −0.41 eV for S, in equilibrium with elemental Se, solid MgS from the Materials Project and solid MgSe from the Materials Project.", "In that growth, with the Fermi level at the valence-band top, the formation energies, in the order in which the donors would pin it, are −0.41 eV for the S vacancy (2+), −0.29 eV for the Se vacancy (2+), −0.09 eV for Se on Mg (2+), 1.88 eV for Mg on S (4+), 2.29 eV for Mg on Se (4+), 1.17 eV for S on Mg (2+), 1.21 eV for interstitial Mg (2+), 2.93 eV for Mg on S (3+, spin 1/2), 3.09 eV for Mg on Se (3+, spin 1/2), 1.43 eV for Se on Mg (+, spin 1/2), 1.89 eV for the S vacancy (+, spin 1/2), 1.92 eV for the Se vacancy (+, spin 1/2), 2.10 eV for S on Mg (+, spin 1/2), 4.41 eV for Mg on S (2+), 4.65 eV for Mg on Se (2+), 4.17 eV for interstitial Mg (+, spin 1/2), 7.25 eV for Mg on S (+, spin 1/2) and 7.28 eV for Mg on Se (+, spin 1/2). Around the S vacancy (2+), its 6 nearest Mg (at first 2.61 Å away) move about 0.3 Å outwards.", "n-type limit: 0.08 eV, counted from the conduction-band bottom into the gap. With the Fermi level there, the Mg vacancy (2−) costs nothing. The mean of this limit and that from DD-RSH-CAM's edge is too near zero to tell whether n-type doping is hindered. This is with chemical potentials, counted from the elements at 0 K, of 0.00 eV for Mg, −2.95 eV for Se and −3.35 eV for S, in equilibrium with elemental Mg, solid MgS from the Materials Project and solid MgSe from the Materials Project.", "In that growth, with the Fermi level at the conduction-band bottom, the formation energies, in the order in which the acceptors would pin it, are −0.17 eV for the Mg vacancy (2−), 5.25 eV for S on Mg (4−), 2.64 eV for the S vacancy (2−), 5.47 eV for Se on Mg (4−), 2.87 eV for the Se vacancy (2−), 7.07 eV for Mg on S (4−), 7.24 eV for Mg on Se (4−), 5.77 eV for S on Mg (3−, spin 1/2), 1.93 eV for the S vacancy (−, spin 1/2), 5.86 eV for Se on Mg (3−, spin 1/2), 5.91 eV for Mg on S (3−, spin 1/2), 5.96 eV for Mg on Se (3−, spin 1/2), 2.05 eV for the Se vacancy (−, spin 1/2), 4.96 eV for S on Mg (2−), 5.09 eV for Mg on S (2−), 5.12 eV for Se on Mg (2−), 5.24 eV for Mg on Se (2−), 5.55 eV for interstitial S (2−), 6.26 eV for interstitial Se (2−), 4.47 eV for Mg on Se (−, spin 1/2), 4.51 eV for Mg on S (−, spin 1/2), 5.64 eV for interstitial S (−, spin 1/2), 6.08 eV for interstitial Se (−, spin 1/2), 7.12 eV for Se on Mg (−, spin 1/2) and 7.26 eV for S on Mg (−, spin 1/2). Where a defect costs more at a greater charge, by these energies it never takes that charge with the Fermi level in the gap. Around the Mg vacancy (2−), its 5 nearest S (at first 2.57 to 2.64 Å away) move about 0.1 Å outwards, and its nearest Se (at first 2.68 Å away) moves by under 0.05 Å on average.", "HSE06 often falls short in a gap this wide. DD-RSH-CAM, a hybrid whose exact exchange follows the crystal's screening in r²SCAN, puts the band edges 4.1 eV apart, by our DFT code and without spin–orbit coupling. With its edges in place of HSE06's, the same defects would give a p-type limit of 0.54 eV and an n-type limit of 0.35 eV. In our tests on four oxides and nitrides, published n-type limits lay within about 0.2 eV of DD-RSH-CAM's, and three p-type ones between the two hybrids'.", "S on Mg (4+), S on Mg (3+), Se on Mg (4+) and Se on Mg (3+) are left out, since each doesn't hold that charge here, and takes electrons from the valence band or from distant atoms. Whether a defect holds a charge was tested only in PBEsol or r²SCAN, so a state that is left out might be held with the Fermi level between r²SCAN's band edge and HSE06's. The p-type limit lies beyond r²SCAN's own band edge, so such a state could pin the Fermi level sooner."]}, "run_times": {"this_property": ["Our DFT code, r²SCAN single point (12 atoms, 36 k-points): 8 s on 4 vCPUs (AMD EPYC).", "Our DFT code, HSE06 single point with band energies (12 atoms, 3×3×3 k-mesh, bands at 3 k-points): 40 s on 16 vCPUs (AMD EPYC).", "Our DFT code, r²SCAN single point with band energies (12 atoms, 100 k-points, bands at 4 k-points): 9 s on 4 vCPUs (AMD EPYC).", "Our DFT code, r²SCAN DFPT Γ-point phonons, permittivity and Born charges with their ground state (12 atoms, 36 k-points, further k-points of its own for the field's response): 37 s on 16 vCPUs (AMD EPYC).", "pydefect, finite-size charge corrections, 148 runs: 1 to 3 s each on 4 vCPUs, summing to 4.6 min.", "Our DFT code, r²SCAN DFPT permittivity and Born charges with their ground state (12 atoms, 36 k-points, further k-points of its own for the field's response): 26 s on 16 vCPUs (AMD EPYC).", "Our DFT code, RPA@r²SCAN dielectric matrix at one q-point with its ground state (12 atoms, 3 k-points, 905 empty bands, 150 eV screening cutoff): 12 s on 16 vCPUs (AMD EPYC).", "Our DFT code, DD-RSH-CAM single point (12 atoms, 3×3×3 k-mesh): 24 s on 16 vCPUs (AMD EPYC).", "Our DFT code, DD-RSH-CAM's screened stand-in single point with band energies (12 atoms, 3×3×3 k-mesh, bands at 3 k-points): 45 s on 16 vCPUs (AMD EPYC).", "Its runs, timed or not, include those on the perfect crystal, and any on an element, but not those behind its hull of competing phases."]}}